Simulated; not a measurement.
{"reaction": "[Ti(OH)₄(H₂O)₂] + C₆H₁₃NO₄ ⇌ [Ti(C₆H₁₁NO₄)(OH)₂] + 4 H₂O", "what": "Exchange of hydroxide, oxide or water for C₆H₁₃NO₄, to give Ti(IV) with 1 × bicinate, at a net charge of 0", "ligand": {"name": "bicinate", "as_a_neutral_molecule": "C₆H₁₃NO₄", "SMILES_without_its_movable_protons,_and_with_its_donors_numbered": "[N:1](CC[O-:4])(CC[O-:5])CC([O-:2])=[O:3]"}, "about": "An equilibrium in water at 25 °C and infinite dilution, of the sort that decides what wet etches, cleans and polishes dissolve and keep in solution. A complex here has one central atom, and is given in its lowest form found, with whatever number of bound waters that has. Ions and ligands are crossed to fill series, so many of these species would really precipitate, polymerise or react further, or form too slowly to be seen, and none of that is considered.", "series": ["Exchange of hydroxide, oxide or water for C₆H₁₃NO₄, to give M(IV) with 1 × bicinate, at a net charge of 0", "Exchange of hydroxide, oxide or water for L, with a charge of 0, to give Ti(IV) with 1 × L, at a net charge of 0", "Exchange of hydroxide, oxide or water for C₆H₁₃NO₄, to give Ti(IV) with n × bicinate, at a net charge of 0", "Exchange of hydroxide, oxide or water for C₆H₁₃NO₄, to give Ti(IV) with 1 × bicinate, at a net charge of q"], "method": {"solvent": "There are two models of the water, both inside a continuum. The fuller one gives each solute 12 explicit outer waters, beyond any that are bound to its centre. The other has no outer waters. The continuum has no hydrogen bonds, and hydrates small or highly charged ions too weakly, so without outer waters a reaction that neutralises charge is often too favourable by many powers of ten.", "structures": "The learned potential OrbMol-v2, with a cheap continuum and corrections from DFT, searched the number of bound waters, the donors, the protons' places, the shape and the conformation. The lowest forms were then relaxed in B3LYP-D4 by PySCF, in C-PCM water with SMD's radii, with def2-SVP on H to F, def2-TZVP on heavier atoms (less the main groups' f functions), and diffuse functions on N, chalcogens and halogens. They were ranked by their free energy in ωB97M-V, the main method, less 8 kJ/mol for each bound water, which is our estimate of its gain from outer waters. The lowest was given outer waters, as were any close second and any likely form with one or two more bound waters, which may last only among outer ones. The lowest of those was then taken, by that method and the potential's vibrations, or by DFT's own where those were in doubt. It's used in every method. The model with no outer waters uses the form from which that cluster was begun, which needn't be its own lowest. Except under its clusters, a species is described below as it is with no outer waters.", "outer_waters": "The learned potential searched about 250 arrangements of the outer waters on that form, and B3LYP-D4 relaxed the whole of the likeliest cluster in which the solute keeps its protons and ligands. Its vibrations are from one-sided differences of DFT's forces, less the potential's estimate of their anharmonic error. A solute X has the chemical potential of X(H₂O)₁₂, less that of (H₂O)₁₂ at a twelfth of the liquid's concentration. One minimum so stands for the liquid's many arrangements. Bound waters may come off as it relaxes, which leaves more than 12 outer ones, and those further ones are subtracted at water's own chemical potential. The solute's conformation isn't searched again among the waters, so it may keep an inner hydrogen bond that they would really open. A free ligand, or an ion with only water's ligands, usually has the mean of two or three independent searches. Any CCSD(T) value with outer waters is ωB97M-V's, plus what CCSD(T) changes in the reaction without them, in which each proton is for this counted as H₃O⁺ less H₂O. There is none if a species has another form among the waters.", "free_energies": "All methods share the terms for nuclear motion: a rigid rotor with B3LYP-D4's unscaled harmonic vibrations, from differences of its forces, with Grimme's free-rotor entropy for modes under about 100 cm⁻¹. Small imaginary wavenumbers, which waters' nearly free turns often give, count as real. The terms include the spin's multiplicity and the symmetry number, which for a complex and its clusters is that of its donors on the nearest ideal polyhedron, halved if it's chiral and its ligand isn't. A linear complex has the whole molecule's, if that is larger. Other forms, conformers and orbital degeneracy aren't counted. Solutes are at 1 mol/L, and water is the pure liquid.", "stand_ins": "So it searched again, with a closed-shell element standing in for the centre, for the outer waters of [Ti(OH)₄(H₂O)₂], and for the outer waters of [Ti(C₆H₁₁NO₄)(OH)₂]. DFT relaxed both results with the real element, and the second was taken if it was clearly lower or a new form.", "energies": "Final energies are single points by PySCF, in the def2-TZVPD basis with density fitting, in SMD's continuum of water at 25 °C, with SMD18's radii for Br and I and at least 2 Å for each metal. Elements past Kr have def2's scalar-relativistic core potentials, and there is no other relativity, no spin–orbit coupling and no counterpoise correction. The second continuum is C-PCM, with 1.2 times the van der Waals radii (1.32 Å for H, and at least 2.4 Å for metals) and no surface tensions. The values in a vacuum are on the same structures. There most ions with two or more negative charges don't bind their last electrons, which only the basis holds in.", "water": "With outer waters, a water molecule's chemical potential is the step from (H₂O)₁₂ to (H₂O)₁₃, by the means of about 16 searches of each. Without them, it's that of one molecule in the continuum, at 55.34 mol/L.", "properties": "Charges, spins and Wiberg's bond orders are of ωB97M-V's orbitals in SMD, in intrinsic atomic orbitals that are built on the free atoms' Hartree–Fock orbitals. The frontier levels are that calculation's too, where the lowest empty one is often a diffuse state, and the dipole is about the centre of mass.", "tests": "Of 464 species that were searched again with twice the starts, 13 came out over 14 kJ/mol lower with outer waters, which is 2.5 powers of ten in a constant, and 13 as much higher. The largest fall was 25 kJ/mol. Of 925 searches of outer waters on ions that had several, 1 ended over 25 kJ/mol above their middle one, or the lower of two. Such a stray is left out, but wouldn't be noticed in a complex with a ligand, which nearly always has only one. In 189 reactions with no outer waters, ωB97M-V/def2-QZVPPD was 2.9 kJ/mol from the main method on average (4.2% of their free energies' mean size). In 189 reactions with no outer waters, ωB97M-V by Psi4 was 0.9 kJ/mol from the main method on average (1.3% of their free energies' mean size).", "runs": "The runs below include those on rival forms, whose warnings needn't apply to the forms that are used."}, "results": [{"model": "with 12 outer waters", "equation": "[Ti(OH)₄(H₂O)₂] + C₆H₁₃NO₄ ⇌ [Ti(C₆H₁₁NO₄)(OH)₂] + 4 H₂O", "known_error": "We found too few measured constants of this sort to check it. As a rough guide, this is the check of our binding constants. Against 553 binding constants that were measured, or follow from measured constants, ωB97M-V's values with 12 outer waters were 2.5 powers of ten off on average (50% of their mean size), with a mean error of +1.8.", "scatter": "Independent searches of one solute's outer waters scatter by about 6 kJ/mol, which here is a standard deviation of about 1.4 in the value.", "log₁₀ K of exchange": {"ωB97M-V": 11.9, "PBE0-D3(BJ)": 14.6, "r²SCAN-D4": 11.9}, "agreement": "The 3 methods agree in sign, and span 2.7, or 23% of ωB97M-V's value. They share the structures and the model of the water, whose errors aren't in that spread."}, {"model": "with no outer waters", "equation": "[Ti(OH)₄(H₂O)₂] + C₆H₁₃NO₄ ⇌ [Ti(C₆H₁₁NO₄)(OH)₂] + 4 H₂O", "known_error": "We found too few measured constants of this sort to check it. As a rough guide, this is the check of our binding constants. Against 553 binding constants that were measured, or follow from measured constants, ωB97M-V's values with no outer waters were 9.3 powers of ten off on average (185% of their mean size), with a mean error of +9.3.", "log₁₀ K of exchange": {"ωB97M-V": 13.7, "PBE0-D3(BJ)": 14.3, "r²SCAN-D4": 12.4, "LC-ωPBE-D3(BJ)": 16.0}, "agreement": "The 4 methods agree in sign, and span 3.6, or 26% of ωB97M-V's value. They share the structures and the model of the water, whose errors aren't in that spread.", "in_another_continuum": {"ωB97M-V in C-PCM": 15.5}}], "free_energy's_parts_kJ_per_mol": {"ωB97M-V energy in a vacuum": -61.9, "ωB97M-V SMD solvation": 44.5, "B3LYP-D4 nuclear motion, with spin and symmetry": -60.9, "total with no outer waters": -78.3, "ωB97M-V change to the model with outer waters": 10.2, "total with 12 outer waters": -68.1}, "species": [{"species": "[Ti(OH)₄(H₂O)₂]", "spin": "singlet", "coordination_number": 6, "shape": "distorted octahedral", "opposite_each_other": ["H₂O and OH", "H₂O and OH", "OH and OH"], "bonds_to_the_centre": [{"donor": "OH", "B3LYP-D4_lengths_Å": [1.843, 1.851, 1.873, 1.9], "ωB97M-V_bond_orders": [0.96, 0.92, 0.86, 0.77]}, {"donor": "H₂O", "B3LYP-D4_lengths_Å": [2.32, 2.424], "ωB97M-V_bond_orders": [0.22, 0.17]}], "ωB97M-V_charges_e": {"Ti": 1.49, "OH, on average": -0.43, "H₂O, on average": 0.12}, "most_positive_proton": {"on": "O", "ωB97M-V_charge_e": 0.427, "B3LYP-D4_bond_length_Å": 0.97}, "ωB97M-V_levels_eV": {"highest filled": -10.737, "lowest empty": 0.595}, "ωB97M-V_dipole_D": 10.85, "ωB97M-V_SMD_solvation_energy_kJ_per_mol": -156.3, "B3LYP-D4_zero_point_energy_kJ_per_mol": 260.5, "symmetry_number": 2, "searched": {"relaxations by the learned potential": 264, "constitutions ranked by DFT": 17, "forms that DFT began to relax": 7}, "other_forms": [{"form": "[Ti(OH)₄]", "spin": "singlet", "shape": "tetrahedral", "donors": {"OH": 4}, "free_energy_above_it_with_no_outer_waters_kJ_per_mol": {"ωB97M-V": -23.2, "PBE0-D3(BJ)": -31.7, "r²SCAN-D4": -17.3, "LC-ωPBE-D3(BJ)": -33.4}}, {"form": "[Ti(OH)₄(H₂O)]", "spin": "singlet", "shape": "trigonal bipyramidal", "donors": {"OH": 4, "H₂O": 1}, "free_energy_above_it_with_no_outer_waters_kJ_per_mol": {"ωB97M-V": -15.1, "PBE0-D3(BJ)": -18.9, "r²SCAN-D4": -11.7, "LC-ωPBE-D3(BJ)": -19.8}}], "forms_compared_with_outer_waters": {"about": "Each is from its own search, and as DFT left it. Their free energies are by ωB97M-V and the learned potential's vibrations, and are unsure by about 10 kJ/mol. ", "forms": [{"form": "[Ti(OH)₄(H₂O)₂]", "spin": "singlet", "shape": "octahedral", "donors": {"OH": 4, "H₂O": 2}, "free_energy_kJ_per_mol": 0}, {"form": "[Ti(OH)₄(H₂O)]", "spin": "singlet", "shape": "trigonal bipyramidal", "donors": {"OH": 4, "H₂O": 1}, "free_energy_kJ_per_mol": 0}, {"form": "[Ti(OH)₄]", "spin": "singlet", "shape": "tetrahedral", "donors": {"OH": 4}, "free_energy_kJ_per_mol": 4}]}, "its_clusters_with_outer_waters": [{"hydrogen_bonds_given_to_the_outer_waters": 8, "hydrogen_bonds_taken_from_them": 6, "ωB97M-V_charge_on_them_e": 0.03, "B3LYP-D4_bonds_to_the_centre_Å": {"OH": [1.845, 1.846, 1.859, 1.969], "H₂O": [2.232, 2.536]}, "ωB97M-V_chemical_potential_less_that_with_no_outer_waters_kJ_per_mol": 7.1}, {"hydrogen_bonds_given_to_the_outer_waters": 6, "hydrogen_bonds_taken_from_them": 6, "ωB97M-V_charge_on_them_e": 0.01, "B3LYP-D4_bonds_to_the_centre_Å": {"OH": [1.823, 1.834, 1.872, 1.958], "H₂O": [2.372, 2.415]}, "ωB97M-V_chemical_potential_less_that_with_no_outer_waters_kJ_per_mol": -1.8}]}, {"species": "C₆H₁₃NO₄", "spin": "singlet", "the_ligands'_movable_protons_are_on": {"amine N": 1, "alcohol O": 2}, "most_positive_proton": {"on": "O", "ωB97M-V_charge_e": 0.415, "B3LYP-D4_bond_length_Å": 0.969}, "ωB97M-V_most_negative_donor's_charge_e": -0.73, "ωB97M-V_levels_eV": {"highest filled": -10.062, "lowest empty": 0.979}, "ωB97M-V_dipole_D": 15.43, "ωB97M-V_SMD_solvation_energy_kJ_per_mol": -162.3, "B3LYP-D4_zero_point_energy_kJ_per_mol": 537.3, "symmetry_number": 1, "searched": {"relaxations by the learned potential": 440, "constitutions ranked by DFT": 6, "forms that DFT began to relax": 9}, "its_clusters_with_outer_waters": [{"hydrogen_bonds_given_to_the_outer_waters": 2, "hydrogen_bonds_taken_from_them": 5, "ωB97M-V_charge_on_them_e": -0.2, "ωB97M-V_chemical_potential_less_that_with_no_outer_waters_kJ_per_mol": 8.4}, {"hydrogen_bonds_given_to_the_outer_waters": 1, "hydrogen_bonds_taken_from_them": 7, "ωB97M-V_charge_on_them_e": -0.24, "ωB97M-V_chemical_potential_less_that_with_no_outer_waters_kJ_per_mol": -4.8}, {"hydrogen_bonds_given_to_the_outer_waters": 1, "hydrogen_bonds_taken_from_them": 5, "ωB97M-V_charge_on_them_e": -0.23, "ωB97M-V_chemical_potential_less_that_with_no_outer_waters_kJ_per_mol": -0.1}]}, {"species": "[Ti(C₆H₁₁NO₄)(OH)₂]", "spin": "singlet", "coordination_number": 6, "shape": "distorted octahedral", "opposite_each_other": ["OH and alcohol OH of C₆H₁₁NO₄", "OH and amine N of C₆H₁₁NO₄", "alcohol O of C₆H₁₁NO₄ and carboxyl O of C₆H₁₁NO₄"], "bonds_to_the_centre": [{"donor": "alcohol O of C₆H₁₁NO₄", "B3LYP-D4_lengths_Å": [1.838], "ωB97M-V_bond_orders": [0.95]}, {"donor": "carboxyl O of C₆H₁₁NO₄", "B3LYP-D4_lengths_Å": [2.009], "ωB97M-V_bond_orders": [0.49]}, {"donor": "alcohol OH of C₆H₁₁NO₄", "B3LYP-D4_lengths_Å": [2.267], "ωB97M-V_bond_orders": [0.23]}, {"donor": "amine N of C₆H₁₁NO₄", "B3LYP-D4_lengths_Å": [2.309], "ωB97M-V_bond_orders": [0.31]}, {"donor": "OH", "B3LYP-D4_lengths_Å": [1.846, 1.853], "ωB97M-V_bond_orders": [0.95, 0.93]}], "ωB97M-V_charges_e": {"Ti": 1.44, "C₆H₁₁NO₄": -0.65, "OH, on average": -0.39}, "the_ligands'_movable_protons_are_on": {"alcohol O, bound to the centre": 1}, "most_positive_proton": {"on": "O", "ωB97M-V_charge_e": 0.425, "B3LYP-D4_bond_length_Å": 0.971}, "ωB97M-V_levels_eV": {"highest filled": -10.131, "lowest empty": 0.622}, "ωB97M-V_dipole_D": 15.45, "ωB97M-V_SMD_solvation_energy_kJ_per_mol": -151.0, "B3LYP-D4_zero_point_energy_kJ_per_mol": 547.8, "symmetry_number": 0.5, "searched": {"relaxations by the learned potential": 264, "constitutions ranked by DFT": 32, "forms that DFT began to relax": 9}, "other_forms": [{"form": "[Ti(C₆H₁₀NO₄)(OH)(H₂O)]", "spin": "singlet", "shape": "octahedral", "donors": {"amine N of C₆H₁₀NO₄": 1, "alcohol O of C₆H₁₀NO₄": 2, "carboxyl O of C₆H₁₀NO₄": 1, "OH": 1, "H₂O": 1}, "free_energy_above_it_with_no_outer_waters_kJ_per_mol": {"ωB97M-V": 5.4, "PBE0-D3(BJ)": 1.8, "r²SCAN-D4": 1.5, "LC-ωPBE-D3(BJ)": 5.2}}, {"form": "[Ti(C₆H₁₀NO₄)(OH)]", "spin": "singlet", "shape": "trigonal bipyramidal", "donors": {"amine N of C₆H₁₀NO₄": 1, "alcohol O of C₆H₁₀NO₄": 2, "carboxyl O of C₆H₁₀NO₄": 1, "OH": 1}, "free_energy_above_it_with_no_outer_waters_kJ_per_mol": {"ωB97M-V": 6.6, "PBE0-D3(BJ)": -1.0, "r²SCAN-D4": 4.5, "LC-ωPBE-D3(BJ)": 3.0}}], "B3LYP-D4_harmonic_wavenumbers_cm⁻¹": "71 86 105 122 165 196 203 227 228 240 255 258 280 287 302 318 334 368 435 462 501 507 509 554 570 578 592 646 654 663 726 808 876 900 927 955 989 1017 1038 1059 1073 1088 1124 1151 1215 1251 1258 1273 1322 1323 1352 1360 1363 1378 1390 1415 1424 1456 1460 1469 1479 1673 3030 3048 3059 3065 3078 3092 3125 3133 3138 3156 3759 3791 3799", "B3LYP-D4_atoms_Å": "Ti 0.000 0.000 0.000; N 0.349 -1.773 1.436; C 1.739 -1.761 1.968; C 2.723 -1.295 0.913; O 2.240 -0.062 0.343; C -0.640 -1.492 2.508; C -0.544 -0.006 2.854; O -0.322 0.722 1.660; C 0.065 -2.991 0.659; C 0.414 -2.788 -0.811; O 0.504 -1.547 -1.178; O 0.555 -3.744 -1.574; H 2.012 -2.762 2.339; H 1.779 -1.065 2.814; H 3.717 -1.139 1.352; H 2.822 -2.007 0.084; H -0.471 -2.129 3.393; H -1.635 -1.717 2.102; H -1.478 0.327 3.335; H 0.282 0.197 3.558; H -1.015 -3.199 0.692; H 0.590 -3.873 1.058; O -1.767 -0.332 -0.448; O 0.418 1.469 -1.038; H 2.521 0.687 0.894; H -2.462 0.046 0.113; H 1.312 1.828 -1.137", "forms_compared_with_outer_waters": {"about": "Each is from its own search, and as DFT left it. Their free energies are by ωB97M-V and the learned potential's vibrations, and are unsure by about 10 kJ/mol. ", "forms": [{"form": "[Ti(C₆H₁₁NO₄)(OH)₂]", "spin": "singlet", "shape": "octahedral", "donors": {"amine N of C₆H₁₁NO₄": 1, "alcohol OH of C₆H₁₁NO₄": 1, "alcohol O of C₆H₁₁NO₄": 1, "carboxyl O of C₆H₁₁NO₄": 1, "OH": 2}, "the_ligands'_movable_protons_are_on": {"alcohol O, bound to the centre": 1}, "free_energy_kJ_per_mol": 0}, {"form": "[Ti(C₆H₁₀NO₄)(OH)(H₂O)]", "spin": "singlet", "shape": "octahedral", "donors": {"amine N of C₆H₁₀NO₄": 1, "alcohol O of C₆H₁₀NO₄": 2, "carboxyl O of C₆H₁₀NO₄": 1, "OH": 1, "H₂O": 1}, "free_energy_kJ_per_mol": 8}]}, "its_clusters_with_outer_waters": [{"hydrogen_bonds_given_to_the_outer_waters": 3, "hydrogen_bonds_taken_from_them": 6, "ωB97M-V_charge_on_them_e": -0.08, "B3LYP-D4_bonds_to_the_centre_Å": {"alcohol O of C₆H₁₁NO₄": [1.853], "carboxyl O of C₆H₁₁NO₄": [2.006], "alcohol OH of C₆H₁₁NO₄": [2.183], "amine N of C₆H₁₁NO₄": [2.305], "OH": [1.851, 1.855]}, "ωB97M-V_chemical_potential_less_that_with_no_outer_waters_kJ_per_mol": -22.1}], "the_first_cluster's_B3LYP-D4_atoms_Å": "Ti 0.000 0.000 0.000; N 0.465 -2.033 0.981; C 1.798 -1.974 1.641; C 2.759 -1.118 0.836; O 2.115 0.122 0.525; C -0.633 -2.154 1.974; C -0.774 -0.812 2.692; O -0.558 0.228 1.752; C 0.416 -3.042 -0.090; C 0.783 -2.429 -1.434; O 0.768 -1.134 -1.466; O 1.028 -3.131 -2.418; H 2.197 -2.992 1.783; H 1.671 -1.520 2.631; H 3.677 -0.930 1.411; H 3.045 -1.595 -0.112; H -0.446 -2.975 2.687; H -1.553 -2.377 1.419; H -1.783 -0.725 3.127; H -0.046 -0.707 3.514; H -0.613 -3.416 -0.196; H 1.065 -3.907 0.119; O -1.678 -0.405 -0.679; O 0.239 1.722 -0.636; H 2.296 0.819 1.239; H -2.415 0.080 -0.229; H 1.125 2.148 -0.783; O 3.952 3.736 0.736; H 4.899 3.537 0.672; H 3.556 3.403 -0.109; O -0.356 2.129 -3.388; H 0.295 1.597 -3.904; H -0.177 1.915 -2.445; O 2.557 1.961 2.303; H 3.083 2.641 1.815; H 1.671 2.364 2.460; O 2.611 2.775 -1.405; H 2.844 1.932 -1.870; H 2.274 3.385 -2.103; O -3.523 1.273 0.504; H -3.654 1.072 1.443; H -2.932 2.064 0.496; O -0.060 -1.701 -4.638; H 0.384 -2.223 -3.935; H -0.810 -1.250 -4.176; O -0.090 2.722 2.745; H -0.311 1.803 2.459; H -0.539 3.264 2.069; O 2.990 0.344 -2.617; H 2.559 0.450 -3.496; H 2.341 -0.194 -2.123; O -2.036 -0.219 -3.383; H -1.611 0.653 -3.514; H -1.944 -0.359 -2.407; O 1.399 0.559 -4.860; H 0.910 -0.309 -4.881; H 1.627 0.770 -5.777; O -1.674 3.354 0.385; H -1.871 4.108 -0.191; H -0.962 2.841 -0.076; O 1.372 4.306 -3.356; H 0.950 5.104 -3.003; H 0.648 3.638 -3.421"}], "run_times": ["a search by a learned potential (OrbMol-v2, with a cheap continuum), with single points by B3LYP-D4 in C-PCM water in PySCF, 2 runs (3 to 18 atoms): 18 to 147 s each on 8 vCPUs (AMD EPYC).", "relaxation of the likeliest forms by B3LYP-D4 in C-PCM water, in PySCF, 4 runs (15 to 24 atoms): 50 to 566 s each on 8 vCPUs (AMD EPYC, Intel Xeon).", "a search by a learned potential (OrbMol-v2, with a cheap continuum), with single points and forces by B3LYP-D4 in C-PCM water in PySCF (18 atoms): 146 s on 8 vCPUs (Intel Xeon).", "relaxation of the likeliest forms by B3LYP-D4 in C-PCM water, in PySCF (3 atoms): 17 s on 4 vCPUs (AMD EPYC).", "vibrations by B3LYP-D4 in C-PCM water, in PySCF, 3 runs (3 to 12 atoms): 5 to 366 s each on 4 vCPUs (AMD EPYC).", "def2-TZVPD single points in PySCF, in four functionals in SMD water, and in ωB97M-V also in C-PCM and a vacuum, 11 runs (3 to 24 atoms): 11 to 1,183 s each on 4 vCPUs (AMD EPYC).", "vibrations by B3LYP-D4 in C-PCM water, in PySCF, 5 runs (15 to 27 atoms): 216 to 1,607 s each on 16 vCPUs (AMD EPYC, Intel Xeon).", "a search for forms with more bound waters by a learned potential (OrbMol-v2, with a cheap continuum), with single points by B3LYP-D4 in C-PCM water in PySCF, 2 runs (18 to 30 atoms): 66 to 115 s each on 8 vCPUs (AMD EPYC, Intel Xeon).", "a search of outer waters by a learned potential (OrbMol-v2, with a cheap continuum), 13 runs (45 to 63 atoms): 400 to 1,464 s each on 32 vCPUs (AMD EPYC, Intel Xeon).", "relaxation with outer waters by B3LYP-D4 in C-PCM water, in PySCF, 19 runs (45 to 60 atoms): 397 to 1,223 s each on 16 vCPUs (AMD EPYC, Intel Xeon).", "a search of outer waters by a learned potential (OrbMol-v2, with a cheap continuum), with a closed-shell stand-in for the centre, 10 runs (45 to 63 atoms): 612 to 2,032 s each on 32 vCPUs (AMD EPYC, Intel Xeon).", "def2-TZVPD single points in PySCF, in three functionals in SMD water, 8 runs (45 to 51 atoms): 791 to 1,201 s each on 16 vCPUs (AMD EPYC).", "vibrations with outer waters by B3LYP-D4 in C-PCM water, in PySCF, 17 runs (51 to 63 atoms): 1,324 to 6,077 s each on 32 vCPUs (AMD EPYC, Intel Xeon).", "a search by a learned potential (OrbMol-v2, with a cheap continuum), with single points by B3LYP-D4 in C-PCM water in PySCF (24 atoms): 270 s on 16 vCPUs (AMD EPYC).", "a search by a learned potential (OrbMol-v2, with a cheap continuum), with single points and forces by B3LYP-D4 in C-PCM water in PySCF, 2 runs (24 to 36 atoms): 193 to 1,252 s each on 16 vCPUs (AMD EPYC, Intel Xeon).", "def2-TZVPD single points in PySCF, in three functionals in SMD water, 5 runs (60 to 63 atoms): 798 to 1,566 s each on 32 vCPUs (AMD EPYC, Intel Xeon).", "relaxation of the likeliest forms by B3LYP-D4 in C-PCM water, in PySCF (30 atoms): 708 s on 16 vCPUs (AMD EPYC).", "def2-TZVPD single points in PySCF, in four functionals in SMD water, and in ωB97M-V also in C-PCM and a vacuum, 3 runs (27 to 30 atoms): 741 to 947 s each on 8 vCPUs (AMD EPYC).", "relaxation with outer waters by B3LYP-D4 in C-PCM water, in PySCF, 4 runs (63 atoms): 947 to 1,782 s each on 32 vCPUs (AMD EPYC, Intel Xeon)."]}